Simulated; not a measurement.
{"series": "dissociative adsorption, as the crystal changes (reaction: H₂Se(g) → SeH* + H*; face: (111)-2×2 with adatoms; cover of the other sites: none; site: an adatom and the nearest rest atom)", "what_changes": "the crystal", "about": "These values are gathered from the members' own records, and the series may have further members that aren't given here. A pair of members is compared in the methods that have both. The methods disagree on it if two put it in opposite orders, each by more than any stated margin, and it's otherwise too close to tell if one is within that margin. Signs are counted likewise. A percentage is null where the mean size is within the margin. Agreement between methods doesn't show that they're right.", "quantities": [{"quantity": "the adsorption energy, in eV", "methods_and_checks": ["Plane-wave PAW DFT on slabs in the DFT code, with no zero-point terms. A learned potential proposed the structures, r²SCAN+rVV10 converged them, and any other method is a single point on those. This sort of step missed our check against measurements. Against 3 measured activation energies of hydrides' and HCl's sticking on Si(001) and Ge(001), with zero-point terms added and the lowest of our mechanisms for each, r²SCAN+rVV10 was off by 0.33 eV on average (98% of their mean size), and too low in each. On the same structures the error was 0.26 eV (77%) in HSE06-D3(BJ), 0.21 eV (62%) in rev-vdW-DF2, 0.19 eV (57%) in RPBE. An apparent activation energy of sticking is only a rough measure of the saddle's energy from the gas. RPBE has no dispersion term, so can put a state that dispersion binds, as it does a large adsorbed molecule, far too high. The methods' agreement is therefore also counted without it."], "members": [{"member": "Ge, at an adatom and the nearest rest atom (bare Ge and bare Ge)", "r²SCAN+rVV10": -0.35, "HSE06-D3(BJ)": -0.46, "rev-vdW-DF2": -0.31, "RPBE": 0.09}, {"member": "Si, at an adatom and the nearest rest atom (bare Si and bare Si)", "note": "Its own record lists a doubt.", "r²SCAN+rVV10": -0.35, "HSE06-D3(BJ)": -0.58, "rev-vdW-DF2": -0.22, "RPBE": 0.21}], "agreement": {"margin": 0.03, "all methods but RPBE": {"on_each_member's_sign": {"agree": 2, "disagree": 0}, "on_each_pair's_order": {"agree": 0, "disagree": 1}}, "all methods": {"on_each_member's_sign": {"agree": 0, "disagree": 2}, "on_each_pair's_order": {"agree": 0, "disagree": 1}}, "HSE06-D3(BJ) against r²SCAN+rVV10": {"on_each_member's_sign": {"agree": 2, "disagree": 0}, "on_each_pair's_order": {"agree": 0, "disagree": 0, "too_close_to_tell": 1}, "mean_difference": -0.17, "mean_absolute_difference_as_percent_of_the_mean_size": 48.6, "mean_absolute_difference_in_changes_between_members_as_percent_of_their_mean_size": null}, "rev-vdW-DF2 against r²SCAN+rVV10": {"on_each_member's_sign": {"agree": 2, "disagree": 0}, "on_each_pair's_order": {"agree": 0, "disagree": 0, "too_close_to_tell": 1}, "mean_difference": 0.085, "mean_absolute_difference_as_percent_of_the_mean_size": 24.3, "mean_absolute_difference_in_changes_between_members_as_percent_of_their_mean_size": null}, "RPBE against r²SCAN+rVV10": {"on_each_member's_sign": {"agree": 0, "disagree": 2}, "on_each_pair's_order": {"agree": 0, "disagree": 0, "too_close_to_tell": 1}, "mean_difference": 0.5, "mean_absolute_difference_as_percent_of_the_mean_size": 142.9, "mean_absolute_difference_in_changes_between_members_as_percent_of_their_mean_size": null}}}, {"quantity": "the reaction energy, in eV", "methods_and_checks": ["Plane-wave PAW DFT on slabs in the DFT code, with no zero-point terms. A learned potential proposed the structures, r²SCAN+rVV10 converged them, and any other method is a single point on those. This sort of step missed our check against measurements. Against 3 measured activation energies of hydrides' and HCl's sticking on Si(001) and Ge(001), with zero-point terms added and the lowest of our mechanisms for each, r²SCAN+rVV10 was off by 0.33 eV on average (98% of their mean size), and too low in each. On the same structures the error was 0.26 eV (77%) in HSE06-D3(BJ), 0.21 eV (62%) in rev-vdW-DF2, 0.19 eV (57%) in RPBE. An apparent activation energy of sticking is only a rough measure of the saddle's energy from the gas. RPBE has no dispersion term, so can put a state that dispersion binds, as it does a large adsorbed molecule, far too high. The methods' agreement is therefore also counted without it."], "members": [{"member": "Ge, at an adatom and the nearest rest atom (bare Ge and bare Ge)", "r²SCAN+rVV10": -1.37, "HSE06-D3(BJ)": -1.47, "rev-vdW-DF2": -1.04, "RPBE": -0.86}, {"member": "Si, at an adatom and the nearest rest atom (bare Si and bare Si)", "note": "Its own record lists a doubt.", "r²SCAN+rVV10": -2.43, "HSE06-D3(BJ)": -2.56, "rev-vdW-DF2": -2.18, "RPBE": -1.97}], "agreement": {"margin": 0.03, "all methods but RPBE": {"on_each_member's_sign": {"agree": 2, "disagree": 0}, "on_each_pair's_order": {"agree": 1, "disagree": 0}}, "all methods": {"on_each_member's_sign": {"agree": 2, "disagree": 0}, "on_each_pair's_order": {"agree": 1, "disagree": 0}}, "HSE06-D3(BJ) against r²SCAN+rVV10": {"on_each_member's_sign": {"agree": 2, "disagree": 0}, "on_each_pair's_order": {"agree": 1, "disagree": 0}, "mean_difference": -0.115, "mean_absolute_difference_as_percent_of_the_mean_size": 6.1, "mean_absolute_difference_in_changes_between_members_as_percent_of_their_mean_size": 2.8}, "rev-vdW-DF2 against r²SCAN+rVV10": {"on_each_member's_sign": {"agree": 2, "disagree": 0}, "on_each_pair's_order": {"agree": 1, "disagree": 0}, "mean_difference": 0.29, "mean_absolute_difference_as_percent_of_the_mean_size": 15.3, "mean_absolute_difference_in_changes_between_members_as_percent_of_their_mean_size": 7.5}, "RPBE against r²SCAN+rVV10": {"on_each_member's_sign": {"agree": 2, "disagree": 0}, "on_each_pair's_order": {"agree": 1, "disagree": 0}, "mean_difference": 0.485, "mean_absolute_difference_as_percent_of_the_mean_size": 25.5, "mean_absolute_difference_in_changes_between_members_as_percent_of_their_mean_size": 4.7}}}]}